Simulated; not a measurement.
{"material": "amorphous SiO₂/largely crystalline HfO₂ with an oxide layer of 75% La and 25% P", "family": "dipole layers between amorphous silica and largely crystalline hafnia", "design": {"dopant": "La", "codopant": "P", "share": 25}, "added_cations_1e14_per_cm2": {"La": 5.44, "P": 1.81}, "method": "Learned potentials made this structure. NEP89 quenched the two films, and PET-MAD relaxed them, and then, with every mass set to 25 u, melted the middle of the stack at 5000 K, held it at 3200 K for 4.5 ps, cooled it to 1400 K in 9 ps and then to 100 K, and relaxed it. r²SCAN at 500 eV (PAW, Γ point, dipole correction) then relaxed it for up to 12 steps, towards 0.12 eV/Å. Atoms tagged 0 stayed where the potentials put them, and those tagged 2 moved as one body. The undoped stacks' and crystalline oxides' values were calculated beforehand in the DFT code, with the same PAW files. A threshold shift is the vacuum step of a blank, which is the same stack with a layer of HfO₂, less this stack's. In trials with P alone, no chain of bonds joined the silica to the hafnia in 3 of 16 cells. The shift of such a cell is that of two separate faces with the oxide between them, and not of a bonded gate stack.", "check_against_measurements": "This method missed its check: for six elements, differences between mean shifts were 0.32 V off, where 0.25 was allowed and predicting no change gives 0.44. That supports a large change's direction, and not its size. The other quantities are unchecked. No measured shift was compared for P.", "limits": "There is no silicon channel, gate metal or fixed charge, and the layer was put at the interface by hand. The potentials have no explicit long-range electrostatics. PET-MAD's energies favour large dipoles more than r²SCAN's do, so it probably exaggerates differences between layers. The slab's free faces can set its gap. The melt's height is fixed by an assumed volume for each oxide, which the added thickness mostly repeats.", "note": "This is one small glass. Its step scatters from glass to glass by 0.6 to 1.2 V, depending on the layer, so only the mean of many is a prediction. A state's shares are as the DFT code divides it among the atoms, and another division would give other shares.", "zero_of_the_shifts": "The blank only adds HfO₂ to HfO₂, which should shift nothing, yet its vacuum step lies 0.26 ± 0.05 V from that of the stack with no layer, for an unknown cause. So the zero of these shifts is unsure by about that much, and those from the blank were mostly more negative than the measured ones.", "threshold_shift_of_all_cells_V": {"mean": -0.515, "standard_error": 0.074, "cells": 128, "mean_from_the_stack_with_no_layer": -0.25}, "r2SCAN": {"vacuum_step_hafnia_less_silica_eV": -1.172, "slab_gap_eV": 4.51, "highest_filled_state_shares": {"Si": 0.0, "O": 0.95, "Hf": 0.04, "La": 0.0, "P": 0.0}, "lowest_empty_state_shares": {"Si": 0.0, "O": 0.39, "Hf": 0.59, "La": 0.01, "P": 0.0}, "threshold_shift_V": -0.233, "largest_force_left_eV_per_angstrom": 1.437, "dopants": {"La": {"effective_coordination_number": 6.23, "oxygen_bond_angstrom": 2.459, "share_of_its_oxygens_on_Si": 0.36, "share_of_its_oxygens_on_Hf": 0.64}, "P": {"effective_coordination_number": 3.92, "oxygen_bond_angstrom": 1.535, "share_of_its_oxygens_on_Si": 0.0, "share_of_its_oxygens_on_Hf": 0.88}}, "Si_O_Si_bridges": 45, "oxygens_on_one_Si": 7, "O_O_bonds": 0}, "structure_from_the_learned_potentials": {"cell_angstrom": [10.5, 10.5, 29.0], "elements": "Si O Si O O Si Si O Si O O O O Si O Si O O O O Si O Si O O Si Si Si O O O O Si O O Si O O O Si O O O Si O Si O O O O O O O Si Si O O O O O O O Si Si Si O Si O O Si O O O Hf O O O Hf Hf O Hf O O O O O O O O O O Hf O O O Hf O O O Hf O O O O O Hf O O O Hf O Hf O Hf Hf O Hf O O O O O Hf Hf O Hf Hf O O O Hf O Hf Hf O O Hf O O O Hf O Hf Hf La La O La La O O O P O O P O O O O La O O La O O", "tags": "0000110001101111111110100001111010101101010011010100110011100000000011001221112122121221222111111121221122212212212212111222111122122112212221111111111111111111111111", "positions_angstrom": [[4.75, 7.036, 8.561], [2.42, 5.132, 5.815], [0.911, 1.338, 6.08], [9.968, 1.146, 5.311], [8.47, 0.586, 11.993], [7.377, 5.694, 9.268], [4.015, 5.354, 6.192], [6.361, 6.863, 8.771], [9.177, 10.267, 5.744], [10.118, 8.081, 9.621], [5.884, 0.088, 11.632], [8.077, 5.046, 7.913], [0.571, 0.356, 12.234], [4.484, 0.621, 10.985], [8.354, 6.448, 10.32], [2.637, 8.09, 13.797], [3.091, 4.19, 10.084], [2.65, 7.708, 12.172], [4.559, 0.881, 9.398], [2.034, 8.718, 9.576], [1.761, 4.709, 9.303], [4.184, 5.686, 7.801], [3.079, 8.406, 10.774], [8.884, 2.545, 8.025], [4.571, 6.675, 5.404], [6.017, 2.934, 6.168], [1.333, 4.062, 6.408], [7.342, 0.075, 10.889], [1.371, 9.094, 14.094], [9.222, 8.041, 12.292], [3.466, 9.916, 11.304], [9.097, 10.41, 7.384], [0.462, 4.013, 11.899], [2.568, 8.235, 5.424], [2.008, 3.56, 12.387], [8.727, 3.839, 7.052], [6.848, 2.11, 17.906], [7.126, 1.042, 9.595], [7.56, 3.459, 5.963], [8.914, 7.932, 10.7], [10.188, 4.301, 6.415], [6.602, 2.684, 12.086], [1.618, 2.688, 5.574], [0.97, 7.788, 8.776], [1.56, 6.276, 8.93], [9.962, 1.166, 11.448], [4.386, 8.223, 7.5], [9.966, 2.714, 11.931], [6.209, 0.022, 7.419], [9.887, 0.892, 9.851], [0.701, 8.116, 7.242], [10.209, 9.089, 5.223], [0.541, 4.347, 10.301], [3.416, 3.567, 11.54], [6.171, 10.5, 5.789], [0.667, 1.459, 7.679], [7.794, 9.106, 10.401], [3.794, 1.932, 11.679], [4.2, 7.47, 10.036], [5.818, 1.536, 5.328], [7.659, 10.104, 5.214], [1.819, 3.884, 7.93], [4.148, 8.184, 5.878], [5.887, 1.155, 8.529], [1.2, 8.951, 5.938], [4.926, 4.071, 5.775], [9.696, 1.158, 8.27], [5.078, 9.391, 5.288], [0.479, 1.322, 14.828], [6.303, 4.231, 11.76], [1.77, 10.483, 5.949], [5.759, 2.565, 7.738], [4.675, 4.411, 12.05], [4.334, 2.426, 23.362], [0.333, 9.429, 21.774], [2.496, 4.038, 16.036], [9.336, 4.175, 19.404], [0.952, 2.59, 16.242], [7.0, 7.676, 22.259], [1.323, 4.227, 20.193], [4.336, 5.924, 23.361], [3.19, 0.676, 23.784], [6.861, 0.614, 20.114], [5.632, 7.674, 23.732], [5.98, 6.649, 15.661], [0.336, 5.928, 21.773], [5.584, 9.428, 21.775], [5.321, 4.194, 14.913], [0.381, 4.175, 23.728], [8.11, 2.426, 21.97], [8.112, 5.926, 21.968], [8.294, 0.813, 17.609], [0.414, 5.412, 17.874], [4.113, 7.929, 19.306], [6.563, 4.03, 20.12], [9.105, 4.532, 17.302], [5.419, 4.7, 17.223], [1.508, 0.676, 20.107], [8.44, 4.176, 23.781], [0.088, 9.689, 19.5], [5.581, 2.427, 21.775], [3.192, 7.677, 23.783], [4.319, 0.633, 19.972], [9.819, 7.794, 19.312], [0.33, 2.425, 21.771], [9.585, 2.425, 23.358], [3.189, 4.176, 23.786], [2.44, 6.743, 14.645], [5.631, 4.175, 23.731], [9.588, 9.425, 23.362], [9.581, 2.508, 17.317], [9.585, 5.925, 23.359], [0.384, 0.677, 23.731], [4.23, 2.918, 16.294], [1.748, 4.176, 22.258], [2.862, 9.427, 21.971], [5.753, 2.26, 19.597], [5.584, 5.925, 21.774], [9.885, 9.754, 17.522], [6.745, 7.887, 20.126], [5.214, 1.539, 15.132], [8.442, 0.678, 23.786], [4.336, 9.426, 23.36], [6.998, 0.676, 22.26], [7.203, 9.452, 17.86], [5.702, 9.547, 19.506], [0.01, 5.841, 19.754], [10.417, 4.366, 15.676], [2.859, 2.427, 21.973], [2.863, 5.925, 21.972], [8.812, 8.003, 17.216], [5.632, 0.678, 23.733], [1.748, 0.675, 22.256], [1.405, 5.898, 16.101], [8.077, 6.202, 17.907], [8.11, 9.426, 21.978], [1.75, 7.676, 22.257], [9.457, 0.85, 19.49], [8.441, 7.673, 23.785], [0.383, 7.677, 23.73], [6.998, 4.176, 22.257], [1.786, 7.279, 19.978], [3.038, 0.761, 18.471], [0.177, 2.554, 19.666], [5.75, 9.574, 15.742], [5.905, 6.004, 19.275], [8.065, 8.439, 15.377], [2.466, 0.651, 13.747], [8.785, 6.285, 13.859], [7.148, 5.076, 12.85], [10.412, 5.162, 12.818], [3.888, 9.078, 14.211], [2.664, 7.828, 18.812], [7.565, 4.626, 15.784], [4.176, 2.524, 18.275], [6.052, 5.174, 15.882], [10.219, 7.088, 15.977], [2.037, 9.246, 18.541], [2.575, 6.958, 17.57], [7.996, 0.688, 15.598], [9.68, 9.837, 14.187], [4.593, 10.046, 17.697], [1.446, 2.167, 18.172], [7.138, 2.532, 14.222], [6.602, 4.592, 10.181], [2.793, 1.424, 16.199]]}, "structure_after_r2SCAN": {"cell_angstrom": [10.5, 10.5, 29.0], "elements": "Si O Si O O Si Si O Si O O O O Si O Si O O O O Si O Si O O Si Si Si O O O O Si O O Si O O O Si O O O Si O Si O O O O O O O Si Si O O O O O O O Si Si Si O Si O O Si O O O Hf O O O Hf Hf O Hf O O O O O O O O O O Hf O O O Hf O O O Hf O O O O O Hf O O O Hf O Hf O Hf Hf O Hf O O O O O Hf Hf O Hf Hf O O O Hf O Hf Hf O O Hf O O O Hf O Hf Hf La La O La La O O O P O O P O O O O La O O La O O", "tags": "0000110001101111111110100001111010101101010011010100110011100000000011001221112122121221222111111121221122212212212212111222111122122112212221111111111111111111111111", "positions_angstrom": [[4.75, 7.036, 8.561], [2.42, 5.132, 5.815], [0.911, 1.338, 6.08], [9.968, 1.146, 5.311], [8.395, 0.527, 11.903], [7.288, 5.609, 9.216], [4.015, 5.354, 6.192], [6.361, 6.863, 8.771], [9.177, 10.267, 5.744], [10.086, 7.896, 9.59], [5.946, -0.191, 11.642], [8.077, 5.046, 7.913], [0.466, -0.108, 11.989], [4.661, 0.813, 11.058], [8.227, 6.266, 10.383], [2.431, 7.634, 13.527], [2.956, 4.081, 10.06], [2.407, 7.676, 11.864], [4.585, 0.904, 9.42], [2.008, 8.783, 9.499], [1.672, 4.704, 9.314], [4.184, 5.686, 7.801], [3.103, 8.509, 10.662], [8.884, 2.545, 8.025], [4.571, 6.675, 5.404], [6.017, 2.934, 6.168], [1.333, 4.062, 6.408], [7.341, -0.101, 10.774], [1.231, 8.626, 14.045], [9.096, 7.795, 12.21], [3.608, 9.961, 11.221], [9.097, 10.41, 7.384], [0.41, 3.942, 11.938], [2.568, 8.235, 5.424], [1.954, 3.682, 12.449], [8.727, 3.839, 7.052], [6.865, 1.942, 17.414], [7.181, 0.893, 9.507], [7.56, 3.459, 5.963], [8.869, 7.762, 10.62], [10.188, 4.301, 6.415], [5.773, 2.138, 11.381], [1.618, 2.688, 5.574], [0.97, 7.788, 8.776], [1.563, 6.275, 8.921], [9.964, 0.969, 11.411], [4.386, 8.223, 7.5], [10.117, 2.502, 11.908], [6.209, 0.022, 7.419], [9.867, 0.812, 9.812], [0.701, 8.116, 7.242], [10.209, 9.089, 5.223], [0.445, 4.414, 10.355], [3.274, 3.516, 11.532], [6.171, 10.5, 5.789], [0.667, 1.459, 7.679], [7.812, 8.956, 10.277], [3.426, 1.847, 11.685], [4.208, 7.5, 10.004], [5.818, 1.536, 5.328], [7.659, 10.104, 5.214], [1.819, 3.884, 7.93], [4.148, 8.184, 5.878], [5.887, 1.155, 8.529], [1.2, 8.951, 5.938], [4.926, 4.071, 5.775], [9.696, 1.158, 8.27], [5.078, 9.391, 5.288], [0.163, 0.814, 14.403], [6.062, 3.761, 11.349], [1.77, 10.483, 5.949], [5.759, 2.565, 7.738], [4.618, 4.358, 11.834], [4.04, 1.834, 22.673], [0.04, 8.838, 21.085], [2.014, 3.466, 15.345], [8.998, 3.585, 18.92], [0.568, 2.051, 15.789], [6.706, 7.084, 21.57], [1.051, 3.653, 19.5], [4.043, 5.333, 22.672], [2.897, 0.085, 23.095], [6.625, 0.033, 19.275], [5.339, 7.083, 23.042], [5.828, 5.896, 14.586], [0.042, 5.336, 21.084], [5.291, 8.837, 21.086], [4.915, 3.511, 14.224], [0.088, 3.584, 23.039], [7.816, 1.834, 21.281], [7.819, 5.334, 21.279], [7.921, 0.182, 17.348], [-0.125, 4.758, 17.119], [3.746, 7.308, 18.414], [6.218, 3.501, 19.488], [8.522, 3.71, 16.811], [4.897, 4.381, 16.41], [1.266, 0.004, 19.437], [8.147, 3.584, 23.092], [-0.125, 8.991, 18.858], [5.288, 1.835, 21.086], [2.899, 7.085, 23.094], [4.06, 0.105, 19.379], [9.436, 7.142, 18.664], [0.037, 1.833, 21.082], [9.292, 1.833, 22.669], [2.896, 3.585, 23.097], [2.2, 6.198, 14.15], [5.338, 3.583, 23.042], [9.295, 8.833, 22.673], [9.41, 1.779, 17.063], [9.292, 5.333, 22.67], [0.09, 0.085, 23.042], [3.762, 2.457, 15.649], [1.455, 3.584, 21.569], [2.569, 8.835, 21.282], [5.497, 1.73, 18.934], [5.291, 5.334, 21.085], [9.499, 9.146, 16.944], [6.358, 7.259, 19.444], [4.772, 0.997, 14.512], [8.149, 0.086, 23.097], [4.043, 8.835, 22.671], [6.705, 0.084, 21.571], [6.863, 8.818, 17.334], [5.328, 8.942, 18.858], [-0.253, 5.185, 19.048], [9.762, 3.579, 15.158], [2.566, 1.835, 21.284], [2.57, 5.333, 21.282], [8.354, 7.358, 16.756], [5.339, 0.086, 23.044], [1.455, 0.084, 21.567], [0.736, 5.262, 15.205], [7.577, 5.524, 17.225], [7.817, 8.835, 21.289], [1.457, 7.084, 21.568], [9.23, 0.128, 19.043], [8.148, 7.082, 23.096], [0.09, 7.086, 23.041], [6.705, 3.584, 21.568], [1.423, 6.862, 19.283], [2.769, 0.231, 17.872], [-0.147, 1.946, 19.006], [5.542, 9.131, 15.155], [5.454, 5.402, 18.599], [7.576, 7.854, 14.932], [2.318, 0.14, 13.411], [8.181, 5.917, 13.448], [7.213, 3.992, 12.443], [10.31, 4.981, 12.993], [3.742, 8.53, 13.896], [2.263, 7.245, 17.994], [7.091, 3.856, 15.219], [3.993, 2.012, 17.617], [5.669, 4.534, 15.101], [9.721, 6.597, 15.336], [1.746, 8.708, 17.705], [1.967, 6.32, 16.846], [7.606, 0.174, 15.262], [9.532, 9.258, 14.114], [4.35, 9.584, 17.114], [1.314, 1.74, 17.698], [6.844, 1.835, 13.706], [6.476, 4.407, 9.926], [2.459, 0.883, 15.734]]}, "run_times": ["melt and quench of 2 cells with the learned potential PET-MAD, 64 runs (166 atoms): 2,518 to 6,995 s each on 4 vCPUs (AMD EPYC, Intel Xeon).", "r²SCAN relaxation, 128 runs (166 atoms): 120 to 967 s each on 16 vCPUs (AMD EPYC, Intel Xeon).", "HSE06 single point, 4 runs (166 atoms): 465 to 1,938 s each on 16 vCPUs (AMD EPYC, Intel Xeon)."]}